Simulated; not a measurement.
{"material": "amorphous Al₅₁Si₄₉ oxide", "family": "silicate glasses and oxynitrides", "design": {"base": "Al", "second": "Si", "second_percent": 49, "third": null, "third_percent": 0, "fourth": null, "fourth_percent": 0, "nitrogen": 0}, "nominal_atomic_percent": {"Al": 18.58, "O": 63.57, "Si": 17.85}, "method": "One cell of this glass, which learned potentials quenched from the melt and DFT then relaxed. One cell's values scatter about the glass's. Springs kept the hot anions from pairing. So fast a quench leaves more disorder than a real glass has, and the composition may really crystallise or unmix. VASP then calculated the cells in r²SCAN+rVV10 at one k-point, without spin. A cell counts as relaxed if no force is over 0.15 eV/Å. A learned potential proposes how the ions follow a strain or a field, and directions in which it slides are pinned. That can leave one cell's modulus a fifth too high. The moduli are Voigt's averages, an upper bound. Neighbours are counted within 1.32 times the cation's usual distance to its three nearest anions, and their means are over the cations. The mean bond length averages each kind of bond's median. The formation energy is from the elements' crystals and molecules, whose runs had their own cutoff and k-meshes, with no correction. The electrons' responses are plain r²SCAN's. The spectrum is of independent electrons on a finer mesh, with the empty bands raised by HSE06's shift. Tauc's line is fitted where α is 30,000 to 200,000 per cm, and no gap is given where it ends well below the cells' lowest transitions. The index is at 633 nm, from ε∞ in a finite field, with that spectrum's dispersion.", "check_against_measurements": {"summary": "Against measurements on dense films and bulk glasses of oxides and oxynitrides, this method's mean error, and its root-mean-square error in a change, were: density 1% low and 5% (45 cases); Young's modulus 18% low and 21% (29 cases); index 1% high and 3% (34 cases); dielectric constant κ 3% low and 37% (76 cases); Tauc gap 13% low and 23% (31 cases, and 1 with no value). Over amorphous materials of all sorts, they were 1% high and 2% for 50 bond lengths, and 1% high and 13% for 53 coordination numbers. No formation energy or thermal conductivity was compared.", "properties": {"density": {"bar": "met", "least_change_taken_as_resolved": "12%"}, "Young's modulus": {"bar": "missed, with an error in a change of 21% (23% among films), against a bar of 11% and 64% for predicting no change", "least_change_taken_as_resolved": "26%"}, "refractive index": {"bar": "missed, with an error in a change of 4.1% among films, against a bar of 3.5% and 19% for predicting no change", "least_change_taken_as_resolved": "7%"}, "dielectric constant κ": {"bar": "missed, with an error in a change of 37% (45% among films), against a bar of 15% and 90% for predicting no change", "least_change_taken_as_resolved": "45%"}, "Tauc gap": {"bar": "missed, with an error in a change of 23%, against a bar of 9% and 39% for predicting no change", "least_change_taken_as_resolved": "26%"}, "mean bond length": {"bar": "missed, with an error in a change of 2.7% among films, against a bar of 2% and 22% for predicting no change", "least_change_taken_as_resolved": "4%"}, "mean coordination number": {"bar": "missed, with an error in a change of 13% (15% among films), against a bar of 10% and 69% for predicting no change", "least_change_taken_as_resolved": "17%"}}}, "atoms_in_the_cell": {"Al": 18, "O": 61, "Si": 17}, "density_g_per_cm3": 2.718, "youngs_modulus_gpa": 108.364, "mean_coordination": 4.229, "mean_bond_length_angstrom": 1.719, "formation_energy_ev_per_atom": -3.063, "static_dielectric_constant": 6.271, "refractive_index": 1.575, "tauc_gap_ev": 6.341, "bulk_modulus_gpa": 73.394, "shear_modulus_gpa": 43.21, "electronic_dielectric_constant": 2.451, "hse06_gap_between_levels_at_gamma_ev": 5.81, "failures": [], "structure_from_the_learned_potential": {"cubic_cell_side_angstrom": 10.608, "positions_angstrom": {"Al": [[5.358, 4.641, 8.775], [6.839, 2.13, 7.512], [7.277, 4.63, 5.554], [2.678, 3.774, 9.961], [4.862, 5.38, 3.719], [2.094, 5.086, 5.0], [0.01, 7.132, 0.493], [8.506, 1.869, 5.03], [3.238, 9.578, 4.192], [2.705, 8.34, 1.184], [9.278, 8.46, 7.324], [5.812, 10.608, 3.658], [6.242, 7.057, 7.878], [1.641, 8.984, 8.779], [2.997, 5.765, 1.833], [5.402, 7.892, 2.445], [4.938, 3.275, 1.146], [6.853, 7.687, 5.226]], "O": [[8.449, 9.709, 0.228], [4.815, 1.421, 3.271], [8.813, 0.285, 5.63], [0.443, 8.311, 7.164], [8.628, 8.27, 5.67], [10.374, 2.219, 8.084], [4.017, 7.224, 1.619], [9.157, 4.625, 8.25], [3.104, 5.79, 3.718], [6.55, 2.783, 1.389], [1.968, 2.31, 9.485], [9.806, 4.195, 2.227], [4.084, 2.046, 5.628], [8.443, 4.979, 4.354], [4.815, 10.173, 5.239], [3.519, 2.223, 1.135], [7.121, 9.306, 4.157], [1.856, 8.905, 2.7], [4.539, 5.903, 7.792], [4.664, 4.744, 2.099], [2.459, 0.511, 4.142], [1.978, 6.323, 6.391], [4.587, 9.341, 2.992], [6.844, 6.177, 6.283], [0.538, 4.911, 4.399], [4.505, 3.937, 10.097], [0.245, 8.666, 10.012], [5.503, 4.28, 4.989], [5.743, 10.136, 10.29], [1.486, 0.011, 8.251], [0.539, 7.607, 4.582], [3.177, 9.211, 10.304], [2.299, 5.025, 8.823], [7.796, 2.477, 8.89], [4.309, 9.904, 8.024], [9.368, 6.243, 10.304], [10.159, 7.623, 2.072], [1.748, 6.847, 0.849], [8.277, 7.247, 8.144], [9.875, 9.622, 3.624], [10.499, 0.656, 10.138], [0.825, 2.19, 1.689], [5.454, 7.86, 9.238], [2.682, 3.018, 3.502], [6.059, 8.474, 6.672], [3.14, 4.296, 6.157], [9.133, 9.832, 8.333], [9.815, 2.709, 4.377], [6.363, 0.563, 7.09], [6.841, 5.533, 9.041], [2.629, 7.623, 8.408], [2.679, 8.673, 5.56], [7.282, 1.522, 3.786], [5.836, 6.881, 3.869], [9.835, 3.332, 10.409], [2.197, 4.312, 1.099], [6.668, 8.217, 1.359], [7.63, 2.968, 6.15], [8.901, 1.717, 1.691], [5.403, 3.349, 7.492], [6.764, 0.153, 1.91]], "Si": [[7.376, 1.673, 2.156], [9.808, 4.232, 3.871], [3.502, 1.698, 4.133], [9.674, 9.913, 9.827], [2.883, 6.152, 7.869], [8.671, 9.623, 4.694], [0.855, 1.311, 8.943], [9.986, 2.855, 1.332], [5.335, 9.991, 6.763], [2.264, 2.834, 1.916], [1.397, 7.831, 5.926], [9.285, 3.112, 8.897], [4.652, 9.22, 9.475], [6.913, 9.638, 0.699], [8.49, 5.885, 9.031], [0.316, 8.438, 3.192], [4.495, 3.498, 6.094]]}}, "structure_relaxed_by_dft": {"cubic_cell_side_angstrom": 10.581, "positions_angstrom": {"Al": [[5.34, 4.638, 8.765], [6.821, 2.129, 7.51], [7.243, 4.616, 5.54], [2.666, 3.769, 9.938], [4.834, 5.362, 3.721], [2.07, 5.073, 4.998], [0.007, 7.116, 0.497], [8.483, 1.858, 5.035], [3.236, 9.548, 4.17], [2.703, 8.315, 1.18], [9.255, 8.446, 7.295], [5.8, 0.003, 3.64], [6.231, 7.04, 7.848], [1.64, 8.963, 8.762], [2.984, 5.745, 1.828], [5.396, 7.863, 2.434], [4.928, 3.259, 1.15], [6.838, 7.655, 5.205]], "O": [[8.43, 9.702, 0.227], [4.8, 1.432, 3.272], [8.791, 0.276, 5.631], [0.445, 8.294, 7.153], [8.61, 8.238, 5.643], [10.352, 2.215, 8.035], [4.013, 7.195, 1.606], [9.15, 4.626, 8.212], [3.079, 5.772, 3.717], [6.547, 2.785, 1.382], [1.98, 2.303, 9.439], [9.803, 4.188, 2.218], [4.059, 2.025, 5.64], [8.38, 4.955, 4.313], [4.808, 10.158, 5.212], [3.517, 2.197, 1.135], [7.098, 9.279, 4.138], [1.863, 8.884, 2.693], [4.534, 5.891, 7.764], [4.645, 4.719, 2.109], [2.443, 0.499, 4.138], [1.973, 6.308, 6.378], [4.576, 9.316, 2.969], [6.826, 6.155, 6.274], [0.501, 4.917, 4.432], [4.487, 3.933, 10.083], [0.242, 8.644, 9.985], [5.475, 4.262, 4.987], [5.726, 10.124, 10.252], [1.489, 0.004, 8.201], [0.544, 7.605, 4.574], [3.163, 9.191, 10.274], [2.286, 5.015, 8.804], [7.789, 2.474, 8.881], [4.288, 9.883, 7.989], [9.339, 6.228, 10.289], [10.126, 7.606, 2.073], [1.742, 6.823, 0.852], [8.254, 7.239, 8.12], [9.856, 9.62, 3.609], [10.487, 0.661, 10.1], [0.829, 2.161, 1.682], [5.443, 7.839, 9.208], [2.66, 3.009, 3.507], [6.046, 8.453, 6.642], [3.114, 4.276, 6.152], [9.102, 9.819, 8.303], [9.78, 2.698, 4.361], [6.349, 0.565, 7.083], [6.826, 5.518, 9.02], [2.632, 7.614, 8.384], [2.704, 8.637, 5.545], [7.264, 1.5, 3.789], [5.809, 6.86, 3.865], [9.84, 3.328, 10.373], [2.188, 4.29, 1.1], [6.654, 8.192, 1.343], [7.606, 2.966, 6.146], [8.886, 1.707, 1.68], [5.386, 3.344, 7.49], [6.738, 0.156, 1.905]], "Si": [[7.364, 1.669, 2.155], [9.768, 4.226, 3.862], [3.483, 1.69, 4.139], [9.652, 9.895, 9.796], [2.878, 6.14, 7.848], [8.647, 9.6, 4.674], [0.866, 1.307, 8.894], [9.974, 2.844, 1.325], [5.325, 9.969, 6.736], [2.263, 2.809, 1.916], [1.406, 7.818, 5.917], [9.278, 3.114, 8.866], [4.635, 9.199, 9.439], [6.894, 9.618, 0.691], [8.469, 5.876, 9.008], [0.318, 8.43, 3.182], [4.474, 3.481, 6.096]]}}, "run_times": ["melt and quench on the learned potential PET-MAD-S 1.6, 2 runs (99 atoms): 3,460 to 3,721 s each on 4 vCPUs (Intel Xeon).", "r²SCAN+rVV10 relaxation in VASP, 6 runs (96 to 99 atoms): 230 to 810 s each on 16 vCPUs (AMD EPYC, Intel Xeon).", "r²SCAN response to a field in VASP, 4 runs (96 to 99 atoms): 563 to 1,043 s each on 16 vCPUs (AMD EPYC, Intel Xeon).", "r²SCAN+rVV10 force constants in VASP, 4 runs (96 to 99 atoms): 433 to 552 s each on 16 vCPUs (AMD EPYC, Intel Xeon).", "r²SCAN+rVV10 elastic constants in VASP, 6 runs (96 to 99 atoms): 531 to 950 s each on 16 vCPUs (AMD EPYC, Intel Xeon).", "HSE06 levels in VASP, 4 runs (96 to 99 atoms): 93 to 117 s each on 16 vCPUs (AMD EPYC, Intel Xeon).", "r²SCAN optical spectrum in VASP, 4 runs (96 to 99 atoms): 354 to 503 s each on 16 vCPUs (AMD EPYC, Intel Xeon).", "melt and quench on the learned potential PET-MAD-S 1.6 (with VASP's single points, to correct its pressure), 4 runs (96 atoms): 4,427 to 5,344 s each on 4 vCPUs (AMD EPYC, Intel Xeon)."]}